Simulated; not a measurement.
{"formula": "Ag2GeO3", "space_group": "P2_12_12_1", "property": "core-level shift in X-ray photoemission", "of": {"line": "Ge 3d", "reference": "germanium, in space group 227"}, "method": {"name": "r²SCAN without spin–orbit coupling, with a core electron taken out of one atom in a supercell of 48 atoms, and the valence electrons relaxed (ΔSCF). Our own script subtracts the reference crystal's result", "program": "VASP 6.6.1, with our DFT code and pydefect 0.10.1 for a charged supercell's images", "known_error": "In our tests on 16 lines of oxides with a gap, 11 shifts were 0.4 to 1.5 eV above the measured ones, by 1.1 on average, and the others, which were Ti's and those of the narrow-gap Bi₂O₂Se, were up to 0.8 below them."}, "notes": ["The hole leaves the supercell charged. The screening part includes a correction of +0.42 eV for its periodic images, with the electrons' permittivity of 5.1 to 5.7 that our DFT code gives in r²SCAN.", "Where Ge is bonded to oxygen or fluorine, as here, its line is less sure than usual. In our tests on oxides, a second code's shifts differed from VASP's by 0.3 to 0.5 eV.", "Counted from the valence band's top, as the known error's measurements of such crystals are too, a shift tells as much of that top as of the atom's charge. Counted from the Fermi level, as most spectra are, the line would lie higher by up to that top's real distance from the conduction band. The top is r²SCAN's, whose error differs between kinds of state, so a small shift between two crystals with unlike tops may be the functional's.", "The reference is counted from its valence band's top, so the shift is higher than it would be from its Fermi level, by up to its gap. The reference's hole is corrected for its periodic images, and that is subtracted with it.", "A positive shift is a higher binding energy than the reference's. The initial-state part is from the level's depth in the ground state, and the screening part is positive where the hole is screened less well than in the reference. Satellites, vibrations and surfaces are left out.", "The level's depth is from the crystal's own cell, and the screening part from two runs of the supercell with the same settings, with the hole and without. There the hole's atom is a species of its own, and the others may have softer PAW files.", "The reference was calculated at its measured structure.", "The remaining notes are on the crystal's structure and ground state.", "r²SCAN puts Cu's and Ag's filled d levels too high, so such a compound's gap is typically 0.8 to 1.5 eV too narrow, and can close."], "values": {"binding_energy_from_the_valence_band_top_eV": 29.68, "binding_energy_shift_eV": 0.32, "initial_state_part_eV": -0.43, "screening_part_eV": 0.75, "counted_from": "the valence band's top", "reference_counted_from": "the valence band's top"}, "structure": {"cell": {"a": 4.655, "b": 6.985, "c": 10.569}, "sites": [["Ag", "4a", 0.0174, 0.1039, 0.2729], ["Ag", "4a", 0.0905, 0.1292, 0.6245], ["Ge", "4a", 0.019, 0.6319, 0.5646], ["O", "4a", 0.1516, 0.9154, 0.959], ["O", "4a", 0.1945, 0.6436, 0.7107], ["O", "4a", 0.2279, 0.3282, 0.9404]], "relaxed_in": "r²SCAN", "starting_structure": "a calculated one from the Materials Project"}, "ground_state": {"method": "r²SCAN", "program": "our DFT code", "energy_above_hull_meV_per_atom": 15, "magnetic_order": "none"}, "run_times": {"this_property": ["Our DFT code, r²SCAN DFPT permittivity and Born charges with their ground state (24 atoms, 108 k-points, 500-point k-mesh for the density and further k-points of its own for the field's response): 5.3 min on 16 vCPUs (AMD EPYC).", "Our DFT code, r²SCAN DFPT permittivity and Born charges with their ground state (2 atoms, 9×9×9 k-mesh, 9×9×9 k-mesh for the density and further k-points of its own for the field's response): 6 s on 4 vCPUs (AMD EPYC).", "pydefect, image-charge correction, 2 runs: 1 to 3 s each on 4 vCPUs (AMD EPYC).", "Its runs, timed or not, include those on its reference."]}}